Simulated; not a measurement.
{"formula": "Li4(OH)3Cl", "space_group": "P2_1/m", "property": "infrared spectrum", "method": {"name": "r²SCAN, from the harmonic vibrations at Γ and the Born charges", "program": "dft", "known_error": "In our tests of r²SCAN on 200 measured infrared and Raman lines of 41 crystals, half of the frequencies were within 1.6% and nine in ten within 7%, soft ones worst, but no intensity was compared with a measurement."}, "notes": ["By symmetry, the optical modes are 19Ag + 14Bg, seen in Raman spectra alone; and 13Au + 17Bu, seen in infrared spectra alone.", "The lines are at their harmonic, transverse frequencies. Stability away from Γ wasn't calculated. Only some are described one by one, mostly the strongest. Intensities are areas, averaged over directions and for a mole of the formula as it's written. A relative one has the largest as 100, and is null where symmetry forbids the line. Brackets give the direction of the field that is absorbed. Only the main shares of the kinetic energy are given. A line with no motion named may still stretch bonds.", "Harmonic stretches of bonds to H lie several per cent above the real ones.", "The remaining notes are on the crystal's structure and ground state.", "The gap in r²SCAN is typically 20 to 30% too narrow, by our tests."], "caution": "Some of these results are doubtful; see the notes after them.", "values": {"infrared_active_lines": 30, "strongest_line_cm-1": 448, "its_intensity_km_per_mol": 763, "total_intensity_km_per_mol": 3695, "highest_polar_longitudinal_frequency_cm-1": 3799, "lines": [{"frequency_cm-1": 98, "symmetry": "Ag", "relative_intensity": null, "raman_active": true, "kinetic_energy": "Cl 38%, O 36%, Li 24%"}, {"frequency_cm-1": 448, "symmetry": "Bu (⊥ b)", "relative_intensity": 100, "raman_active": false, "kinetic_energy": "Li 61%, O 37%"}, {"frequency_cm-1": 476, "symmetry": "Au (∥ b)", "relative_intensity": 65, "raman_active": false, "kinetic_energy": "Li 67%, O 30%"}, {"frequency_cm-1": 479, "symmetry": "Bu (⊥ b)", "relative_intensity": 90, "raman_active": false, "kinetic_energy": "Li 65%, O 34%"}, {"frequency_cm-1": 606, "symmetry": "Au (∥ b)", "relative_intensity": 32, "raman_active": false, "kinetic_energy": "H 68%, Li 25%", "motion": "turns OH groups"}, {"frequency_cm-1": 694, "symmetry": "Bu (⊥ b)", "relative_intensity": 20, "raman_active": false, "kinetic_energy": "H 90%", "motion": "turns OH groups"}, {"frequency_cm-1": 741, "symmetry": "Bu (⊥ b)", "relative_intensity": 18, "raman_active": false, "kinetic_energy": "H 78%, Li 15%", "motion": "turns OH groups"}, {"frequency_cm-1": 3764, "symmetry": "Bu (⊥ b)", "relative_intensity": 20, "raman_active": false, "kinetic_energy": "H 94%", "motion": "stretches O–H"}, {"frequency_cm-1": 3788, "symmetry": "Au (∥ b)", "relative_intensity": 22, "raman_active": false, "kinetic_energy": "H 94%", "motion": "stretches O–H"}, {"frequency_cm-1": 3794, "symmetry": "Bu (⊥ b)", "relative_intensity": 27, "raman_active": false, "kinetic_energy": "H 94%", "motion": "stretches O–H"}], "all_absorbing_lines_cm-1": [127, 131, 178, 188, 193, 233, 292, 309, 320, 359, 360, 415, 416, 424, 437, 448, 476, 479, 522, 539, 588, 606, 662, 686, 694, 741, 782, 3764, 3788, 3794], "their_relative_intensities": [1, 5, 0, 4, 3, 2, 0, 2, 2, 1, 1, 2, 2, 2, 12, 100, 65, 90, 8, 8, 12, 32, 8, 5, 20, 18, 9, 20, 22, 27]}, "structure": {"cell": {"a": 5.345, "b": 7.337, "c": 6.174, "beta": 93.32}, "sites": [["Li", "2e", 0.0692, 0.25, 0.4191], ["Li", "2e", 0.3935, 0.25, 0.1693], ["Li", "4f", 0.3516, 0.516, 0.6439], ["O", "2e", 0.7511, 0.25, 0.2479], ["O", "4f", 0.2863, 0.0497, 0.3446], ["H", "2e", 0.8367, 0.25, 0.1146], ["H", "4f", 0.1872, 0.5384, 0.2623], ["Cl", "2e", 0.1732, 0.25, 0.8212]], "relaxed_in": "r²SCAN", "starting_structure": "a calculated one from the Materials Project"}, "ground_state": {"method": "r²SCAN", "program": "dft", "energy_above_hull_meV_per_atom": 0, "magnetic_order": "none"}, "notes_on_the_results": {"notes": ["The second strongest line, at 479 cm⁻¹, is 90% as strong as the strongest, so a small error could make them change places.", "The Born charges, as means over directions and each element's atoms, are 0.96 for Li, −1.29 for O, 0.35 for H and −1.03 for Cl."]}, "run_times": {"this_property": ["r²SCAN DFPT Γ-point phonons, permittivity and Born charges with their ground state (22 atoms, 45 k-points): 3.9 min on 16 vCPUs (Intel Xeon)."]}}